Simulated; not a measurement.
{"material": "amorphous B₆₁H₂₃N₁₆ at 2.078 g/cm³", "family": "covalent amorphous films", "design": {"base": "B", "second": "N", "second_percent": 16, "third": "H", "third_percent": 23, "fourth": null, "fourth_percent": 0, "packing": 83}, "nominal_atomic_percent": {"B": 61.0, "H": 23.0, "N": 16.0}, "method": "One cell of this glass, which learned potentials quenched from the melt and DFT then relaxed. One cell's values scatter about the glass's. Springs hindered gas molecules from forming while it was hot, and where there is Si they also hinder any O from bonding to C or H. The density is an input. So fast a quench leaves far more dangling bonds than a real film has, and the composition may really crystallise or unmix. VASP then calculated the cells in r²SCAN+rVV10 at one k-point, without spin. A learned potential proposes how the ions follow a strain or a field, and directions in which it slides are pinned. That can leave one cell's modulus a fifth too high. The moduli are Voigt's averages, an upper bound. Neighbours are counted within 0.4 Å of the sum of their covalent radii but not across four-membered rings, and their means are over the atoms other than hydrogen. The mean bond length averages each kind of bond's median, and leaves out bonds to hydrogen. The formation energy is from the elements' crystals and molecules, with no correction. The electrons' responses are plain r²SCAN's. The spectrum is of independent electrons on a finer mesh, with the empty bands raised by HSE06's shift. The index is at 633 nm, from ε∞ in a finite field, with that spectrum's dispersion.", "check_against_measurements": {"summary": "Against measurements on deposited films, at their measured densities, this method's mean error, and its root-mean-square error in a change, were: Young's modulus 15% high and 31% (9 cases, and 4 with no value); index 31% high and 76% (10 cases, and 7 with no value); dielectric constant κ 4% low and 23% (13 cases, and 1 with no value). Over amorphous materials of all sorts, they were 1% high and 2% for 50 bond lengths, and 1% high and 13% for 53 coordination numbers. The index did no better than predicting no change. No formation energy or thermal conductivity was compared.", "properties": {"Young's modulus": {"bar": "missed, with an error in a change of 31%, against a bar of 22% and 143% for predicting no change", "least_change_taken_as_resolved": "37%"}, "dielectric constant κ": {"bar": "missed, with an error in a change of 23%, against a bar of 15% and 40% for predicting no change", "least_change_taken_as_resolved": "27%"}, "mean bond length": {"bar": "missed, with an error in a change of 2.7% among films, against a bar of 2% and 22% for predicting no change", "least_change_taken_as_resolved": "4%"}, "mean coordination number": {"bar": "missed, with an error in a change of 13% (15% among films), against a bar of 10% and 69% for predicting no change", "least_change_taken_as_resolved": "17%"}}, "failed": {"refractive index": "an error in a change of 76%, against a bar of 3.5% and 18% for predicting no change"}}, "atoms_in_the_cell": {"B": 72, "H": 27, "N": 19}, "density_g_per_cm3": 2.078, "youngs_modulus_gpa": 202.392, "mean_coordination": 5.022, "mean_bond_length_angstrom": 1.699, "formation_energy_ev_per_atom": -0.254, "pressure_gpa": 4.733, "bulk_modulus_gpa": 124.04, "shear_modulus_gpa": 82.403, "failures": [], "structure_from_the_learned_potential": {"cubic_cell_side_angstrom": 9.496, "positions_angstrom": {"B": [[3.802, 1.336, 0.133], [2.668, 0.036, 2.974], [3.51, 6.817, 1.439], [4.749, 7.404, 5.189], [4.89, 5.629, 7.973], [7.523, 9.395, 8.132], [7.796, 0.264, 3.933], [3.619, 5.007, 6.812], [1.366, 6.981, 8.675], [2.076, 7.748, 3.923], [7.129, 6.248, 1.253], [2.634, 8.864, 6.596], [7.567, 5.282, 9.393], [3.643, 1.499, 2.947], [7.751, 4.509, 6.187], [8.057, 6.945, 9.477], [2.158, 6.002, 6.316], [1.982, 8.742, 8.299], [7.739, 6.23, 7.95], [3.273, 2.334, 1.494], [2.752, 6.168, 0.052], [5.237, 8.068, 0.021], [5.757, 5.167, 0.21], [9.094, 9.325, 5.739], [1.565, 7.717, 5.605], [2.352, 7.396, 7.29], [5.694, 3.3, 6.264], [7.92, 7.238, 3.46], [2.826, 9.393, 0.115], [4.028, 8.508, 3.986], [4.481, 4.466, 5.389], [2.555, 9.175, 4.836], [5.413, 6.645, 1.231], [3.202, 8.492, 1.55], [6.893, 1.105, 6.064], [0.774, 5.842, 7.419], [9.02, 1.458, 9.429], [6.213, 6.482, 7.156], [4.459, 9.346, 0.749], [8.133, 2.127, 2.2], [1.734, 9.38, 1.482], [2.03, 0.899, 5.881], [1.557, 5.184, 8.831], [4.445, 6.498, 9.356], [0.164, 7.249, 0.552], [3.24, 4.728, 8.46], [4.331, 9.412, 2.561], [3.605, 6.796, 3.86], [1.309, 4.902, 3.97], [4.776, 1.366, 1.616], [8.826, 9.28, 1.836], [4.499, 5.974, 2.641], [6.422, 6.45, 5.411], [7.33, 2.587, 7.986], [1.966, 4.529, 7.224], [6.803, 7.855, 8.344], [4.018, 7.773, 6.762], [3.694, 6.088, 5.503], [4.209, 9.013, 5.634], [6.744, 7.82, 0.709], [6.492, 5.001, 8.084], [0.412, 8.787, 9.007], [5.005, 7.39, 7.99], [8.697, 6.961, 5.802], [6.885, 2.546, 4.198], [6.184, 4.729, 5.007], [8.143, 3.824, 0.42], [2.138, 6.207, 4.648], [2.117, 1.384, 0.63], [7.634, 4.602, 2.767], [5.1, 5.909, 4.366], [1.957, 1.477, 2.357]], "H": [[0.968, 3.907, 2.169], [2.664, 1.873, 6.087], [4.356, 4.8, 2.457], [3.858, 3.752, 4.672], [4.785, 2.86, 6.914], [6.989, 8.824, 1.257], [5.389, 4.151, 0.688], [0.624, 4.162, 4.604], [1.05, 2.975, 9.303], [0.87, 4.594, 0.111], [8.496, 3.805, 5.575], [0.454, 6.406, 1.33], [4.139, 1.817, 8.591], [1.334, 1.779, 8.262], [3.266, 3.505, 1.453], [1.484, 3.523, 6.825], [5.788, 1.145, 7.828], [5.825, 1.921, 1.605], [3.884, 2.014, 3.976], [0.151, 1.663, 6.608], [0.31, 1.671, 5.009], [1.216, 7.715, 3.121], [1.093, 2.033, 2.952], [5.806, 3.92, 3.11], [3.6, 3.752, 8.996], [4.837, 0.495, 5.823], [2.02, 5.226, 2.032]], "N": [[8.775, 5.858, 6.858], [1.43, 4.666, 2.633], [8.225, 2.672, 9.025], [8.125, 3.562, 1.85], [1.042, 1.957, 9.224], [6.64, 3.962, 3.734], [6.324, 2.212, 5.424], [6.836, 3.779, 7.27], [7.741, 6.044, 2.6], [0.146, 8.052, 5.793], [6.796, 1.166, 7.595], [7.664, 1.638, 3.462], [7.674, 6.993, 4.869], [8.817, 0.192, 8.546], [7.711, 0.154, 5.407], [0.429, 8.687, 1.063], [8.651, 1.131, 1.365], [8.251, 8.68, 3.072], [0.497, 1.087, 5.835]]}}, "structure_relaxed_by_dft": {"cubic_cell_side_angstrom": 9.496, "positions_angstrom": {"B": [[3.833, 1.352, 0.143], [2.657, 9.478, 2.917], [3.707, 6.898, 1.546], [4.73, 7.417, 5.214], [4.868, 5.558, 8.039], [7.472, 9.39, 8.095], [7.828, 0.277, 3.934], [3.614, 4.917, 6.739], [1.373, 6.873, 8.728], [2.071, 7.88, 3.887], [7.167, 6.257, 1.251], [2.586, 8.787, 6.627], [7.56, 5.26, 9.393], [3.611, 1.481, 2.97], [7.708, 4.398, 6.169], [8.103, 6.914, 9.455], [2.179, 6.024, 6.282], [1.925, 8.854, 8.253], [7.727, 6.217, 7.929], [3.279, 2.332, 1.506], [2.79, 6.188, 9.322], [5.302, 8.104, 9.468], [5.757, 5.165, 0.218], [9.052, 9.333, 5.81], [1.547, 7.786, 5.541], [2.206, 7.348, 7.344], [5.622, 3.25, 6.274], [7.923, 7.256, 3.464], [2.847, 9.406, 0.064], [4.081, 8.546, 4.004], [4.522, 4.462, 5.372], [2.531, 9.22, 4.925], [5.48, 6.698, 1.237], [3.202, 8.499, 1.515], [6.852, 1.112, 6.036], [0.769, 5.846, 7.396], [8.986, 1.463, 9.424], [6.181, 6.444, 7.151], [4.486, 9.353, 0.716], [8.184, 2.136, 2.21], [1.725, 9.384, 1.431], [1.995, 0.892, 6.009], [1.586, 5.072, 8.755], [4.467, 6.458, 9.43], [0.229, 7.226, 0.52], [3.209, 4.574, 8.351], [4.34, 9.413, 2.566], [3.601, 6.839, 3.819], [1.132, 5.128, 3.913], [4.785, 1.357, 1.644], [8.809, 9.277, 1.81], [4.581, 5.987, 2.679], [6.367, 6.526, 5.405], [7.291, 2.563, 7.995], [1.924, 4.498, 7.12], [6.802, 7.83, 8.326], [3.942, 7.643, 6.738], [3.694, 6.082, 5.437], [4.147, 8.998, 5.68], [6.805, 7.831, 0.671], [6.481, 4.966, 8.091], [0.383, 8.882, 8.966], [4.938, 7.333, 7.998], [8.673, 6.97, 5.799], [6.897, 2.553, 4.192], [6.304, 4.746, 5.024], [8.161, 3.818, 0.416], [2.133, 6.308, 4.601], [2.117, 1.397, 0.615], [7.725, 4.613, 2.772], [5.117, 5.899, 4.38], [1.949, 1.458, 2.355]], "H": [[0.929, 3.938, 2.198], [2.639, 1.83, 6.356], [4.458, 4.825, 2.409], [3.86, 3.795, 4.63], [4.743, 2.726, 6.911], [7.084, 8.826, 1.231], [5.402, 4.154, 0.73], [0.077, 4.777, 4.374], [1.033, 2.983, 9.291], [0.958, 4.522, 0.105], [8.551, 3.662, 5.731], [0.457, 6.39, 1.344], [4.208, 1.846, 8.622], [1.34, 1.804, 8.242], [3.323, 3.506, 1.431], [1.439, 3.537, 6.621], [5.75, 1.175, 7.787], [5.836, 1.918, 1.673], [3.86, 1.965, 4.018], [0.081, 1.654, 6.714], [0.281, 1.68, 5.114], [1.194, 7.774, 3.098], [1.082, 2.007, 2.954], [5.875, 3.958, 3.098], [3.651, 3.609, 8.846], [4.751, 0.456, 6.031], [2.385, 4.797, 2.266]], "N": [[8.783, 5.865, 6.842], [1.502, 4.593, 2.708], [8.205, 2.667, 9.019], [8.223, 3.573, 1.854], [1.037, 1.965, 9.206], [6.702, 3.978, 3.726], [6.262, 2.203, 5.384], [6.77, 3.723, 7.277], [7.779, 6.059, 2.598], [0.122, 8.061, 5.782], [6.762, 1.159, 7.568], [7.716, 1.662, 3.481], [7.636, 7.033, 4.874], [8.756, 0.204, 8.534], [7.691, 0.163, 5.405], [0.421, 8.688, 1.018], [8.645, 1.133, 1.357], [8.275, 8.69, 3.075], [0.456, 1.094, 5.942]]}}, "run_times": ["melt and quenches on learned NEPs in LAMMPS, and an anneal on PET-MAD-S 1.6, 6 runs (118 to 120 atoms): 5,406 to 5,861 s each on 4 vCPUs (AMD EPYC).", "r²SCAN+rVV10 relaxation in VASP, 6 runs (118 to 120 atoms): 390 to 1,583 s each on 16 vCPUs (AMD EPYC).", "r²SCAN response to a field in VASP, 3 runs (118 atoms): 369 to 925 s each on 16 vCPUs (AMD EPYC, Intel Xeon).", "r²SCAN response to a field in VASP (again, by damped steps, as the Born charges had missed their sum rule) (118 atoms): 1,264 s on 16 vCPUs (AMD EPYC).", "r²SCAN+rVV10 force constants in VASP, 2 runs (118 atoms): 410 to 768 s each on 16 vCPUs (AMD EPYC).", "r²SCAN+rVV10 elastic constants in VASP, 4 runs (118 to 120 atoms): 626 to 789 s each on 16 vCPUs (AMD EPYC).", "HSE06 levels in VASP, 3 runs (118 atoms): 47 to 68 s each on 16 vCPUs (AMD EPYC).", "r²SCAN optical spectrum in VASP, 3 runs (118 atoms): 157 to 304 s each on 16 vCPUs (AMD EPYC, Intel Xeon).", "r²SCAN+rVV10 force constants in VASP, with no result: 465 s on 16 vCPUs (AMD EPYC).", "r²SCAN+rVV10 elastic constants in VASP, with no result: 516 s on 16 vCPUs (AMD EPYC)."]}